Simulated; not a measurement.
{"material": "amorphous Ga₀.₈Ho₀.₂O₁.₅ on GaN", "family": "amorphous insulators on GaN and silicon carbide", "design": {"channel": "GaN", "host": "Ga", "guest": "Ho", "share": 0.2, "nitrogen": 0}, "what": "band alignment of amorphous Ga₀.₈Ho₀.₂O₁.₅ on GaN(0001)", "method": "The line-up is the mean of 10 stacks in r²SCAN, and the insulator's edges are the median of 6 vibrating cells in dielectric-dependent PBE0. All were quenched with the learned potential PET-MAD. The channel's edges are HSE06's, with spin–orbit coupling. The code is our DFT code, but for the channel's lattice and spin–orbit shift and the permittivity, which are VASP's. The interfaces are abrupt, with no interlayer. A stack has a gap if r²SCAN gives it over 0.3 eV at its one k-point. The others are averaged in, and the barriers are unsound if they are the majority. The optical permittivity is from r²SCAN in VASP.", "check_against_measurements": {"summary": "Barriers for holes were compared with 18 photoemission values from three groups, mostly of simple oxides on GaN. A change of insulator within one group's values was 0.63 eV off, against 1.03 eV for predicting no change, but among the metal oxides alone it was hardly better than predicting no change. Barriers for electrons failed the same check (1.6 eV off, no better than no change), and oxynitrides, the interface's own dipole and the other properties are unchecked.", "properties": {"barrier for holes": {"bar": "missed, with an error in a change of 0.63 eV, where 0.5 was allowed and predicting no change gives 1.03", "least_change_taken_as_resolved": "0.65 eV"}}, "failed": {"barrier for electrons": "an error in a change of 1.63 eV, against a bar of 0.50 and 1.60 for predicting no change"}}, "known_limit": "Against 12 measured cases on GaN and SiC, ten of this method's conduction edges were within about 0.8 eV, as often high as low. MgO's was about 3 eV too low, and that of an oxide of Al and Ti 1.5 eV too high. So a change in the barrier for electrons between insulators was no better than predicting none. Where our DFT code holds a lanthanide's 4f shell in the core, it uses pslibrary's PAW files with an added f projector. That projector was set by agreement with VASP, so a repeat in VASP isn't wholly independent.", "caveats": ["The learned potential treated Ho as Y. DFT has Ho with its 4f shell in the core, so the edges leave out any 4f levels.", "By our own rule, a cell is partly crystallised if its cations' strongest Bragg peak is over half a perfect crystal's. Glassy ones have 0.15 to 0.4 of it, and some lie between.", "The hybrid's gaps of these glasses can miss those of real films by about 2 eV either way. Silica's is 9.9 eV against a measured 8.9 (Afanas'ev and Stesmans, 2000), and MgO's barriers on GaN are 2.3 eV for holes and 0.1 for electrons, against a measured 1.2 and 2.8 (Supardan and colleagues, 2019)."], "against_photoemission": "This very pair wasn't compared. In the check's Ga₂O₃ on GaN, the insulator's conduction edge over the channel's valence edge is 0.38 eV below one group's measured value, and the barrier for holes is within 0.1 eV of one group's measured value. This design may miss by another amount.", "percent_of_stacks_with_a_gap": 100.0, "channel_gap_ev": 3.154, "values": {"electron_barrier_ev": 0.609, "hole_barrier_ev": 1.311, "insulator_gap_ev": 5.074, "density_g_cm3": 5.713, "optical_permittivity": 3.417}, "standard_errors_of_sampling": {"electron_barrier_ev": 0.091, "hole_barrier_ev": 0.105, "insulator_gap_ev": 0.145, "density_g_cm3": 0.032, "optical_permittivity": 0.027}, "partly_crystallised_but_counted_with_the_rest": {"stacks": "0 of 10", "cells_of_the_glass": "0 of 6"}, "definitions": "The barrier for holes is the channel's valence edge less the insulator's, and that for electrons is the insulator's conduction edge less the channel's. By our own rule, the glass's valence edge passes over one filled level for every 20 anions, which in oxides usually puts it 0.2 to 0.7 eV under the highest, and with nitrogen can put it further. Its conduction edge passes over up to as many empty levels that are spread over fewer than ten atoms.", "run_times": ["r²SCAN and HSE06 on the channel's crystal in our DFT code (4 atoms): 11 s on 16 vCPUs (Intel Xeon).", "melt, quench and vibrations of the glass with PET-MAD, 6 runs (115 atoms): 1,730 to 2,681 s each on 4 vCPUs (AMD EPYC).", "r²SCAN relaxation of the glass in our DFT code, 6 runs (115 atoms): 119 to 554 s each on 16 vCPUs (AMD EPYC, Intel Xeon).", "levels of the glass in our DFT code, once with HSE06 and twice with dielectric-dependent PBE0, 6 runs (115 atoms): 559 to 758 s each on 16 vCPUs (Intel Xeon).", "melt and quench of the insulator on the channel with PET-MAD, 10 runs (302 atoms): 1,164 to 4,135 s each on 16 vCPUs (AMD EPYC).", "r²SCAN relaxation of the stack in our DFT code, 10 runs (392 atoms): 385 to 865 s each on 16 vCPUs (AMD EPYC, Intel Xeon)."]}